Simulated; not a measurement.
{"formula": "Ca3WO6", "space_group": "P2_1/c", "property": "refractive index and optical absorption", "method": {"name": "r²SCAN by independent particles, moved to HSE06's gap, without excitons, local fields, phonons or spin–orbit coupling", "program": "dft", "known_error": "In our tests on 54 crystals with direct gaps over 1.2 eV, it missed the refractive index measured below the gap by 3% on average, while Abbe numbers were about a quarter too high, and absorption near the edge was often only half the measured."}, "notes": ["If p, d or f levels of W form a band edge, spin–orbit coupling mixes them, which can brighten a weak or forbidden transition, though not one that parity forbids.", "The onsets share the error of HSE06's gap. In our tests on 35 oxides of early transition metals to which it gave over 4 eV, HSE06's gap was always wider than the measured one, mostly an edge of absorption, by 1.0 eV on average.", "The remaining notes are on the crystal's structure and ground state.", "A real form can lie above another if it is made at high pressure or temperature. DFT can also misrank two forms, as r²SCAN puts rutile above anatase, and hcp Co above bcc.", "In a wide-gap oxide of Ti, V, Nb, Ta, Mo or W, the gap in r²SCAN is typically 0 to 15% below the measured edge of absorption, by our tests."], "caution": "Some of these results are doubtful; see the notes after them.", "structure": {"cell": {"a": 5.527, "b": 5.814, "c": 9.692, "beta": 124.47}, "sites": [["Ca", "2a", 0, 0, 0], ["Ca", "4e", 0.2265, 0.0585, 0.7431], ["W", "2d", 0.5, 0, 0.5], ["O", "4e", 0.1658, 0.1754, 0.4497], ["O", "4e", 0.2609, 0.7251, 0.4279], ["O", "4e", 0.3911, 0.0546, 0.2753]], "relaxed_in": "r²SCAN", "starting_structure": "a measured one from the Crystallography Open Database"}, "values": {"refractive_index_at_long_wavelengths": 2.02, "electronic_permittivity": 4.07, "refractive_index_at_589_nm": 2.07, "refractive_index_at_589_nm_by_polarisation": {"at 5° from c": 2.05, "along b": 2.08, "nearly perpendicular to the bc plane": 2.08}, "birefringence_at_long_wavelengths": 0.029, "birefringence_at_589_nm": 0.032, "abbe_number": 27, "onset_of_direct_absorption_at_1_per_μm_eV": 4.96, "onset_above_band_gap_eV": 0.26, "onset_of_direct_absorption_at_10_per_μm_eV": 5.12, "direct_absorption_at_589_nm_per_μm": 0, "efficiency_of_an_ideal_solar_cell_0.5_μm_thick_by_direct_absorption_percent": 0.0}, "ground_state": {"method": "r²SCAN", "program": "dft", "energy_above_hull_meV_per_atom": 8, "magnetic_order": "none"}, "notes_on_the_results": {"notes": ["Every transition is moved up by 1.04 eV, which makes the least direct gap 4.91 eV, as in HSE06. The band gap in HSE06 is 4.70 eV, and without phonons nothing is absorbed between the two.", "The transition across r²SCAN's least direct gap, at Γ, is weak: its Kane energy 2|p|²/m is 0.29 eV, as a mean over polarisations. The first transition at that point whose mean Kane energy is 1 eV or more lies 0.28 eV higher.", "The polarisations' onsets lie close together: their spread, from where one reaches 1 per μm to where all do, is 0.08 eV.", "Up to 12 eV, the mean ε₂, smoothed, has peaks of 6.8 at 5.8 eV and 4.9 at 10.1 eV.", "Spin–orbit coupling, which is left out, narrows the least direct gap by 0.09 eV, and may move the onsets by as much.", "The remaining notes are on the crystal's structure and ground state.", "The crystal lies 8 meV per atom above another structure of this formula, one from the Materials Project in space group R-3."]}, "run_times": {"this_property": ["HSE06 single point with band energies (20 atoms, 24 k-points, bands at 3 k-points): 49 s on 16 vCPUs (AMD EPYC).", "r²SCAN single point with independent-particle optics, 2 runs (20 atoms, 72 k-points): 23 s (1 k-point for the optics, 74 empty bands) and 6.4 min (97 empty bands) on 4 vCPUs (AMD EPYC).", "Together these used 40 vCPU-minutes."]}}